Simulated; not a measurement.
{"formula": "HfSi", "space_group": "Pnma", "property": "an error bar on a formation energy", "method": {"name": "BEEF-vdW's ensemble, starting from the crystal as relaxed in r²SCAN", "program": "VASP 6.6.1", "settings": {"compare": "elements"}, "run_in": "BEEF-vdW", "as_run": ["Energies in BEEF-vdW, by VASP. Each spread is one standard deviation over its ensemble of functionals, with the structures and densities held.", "The crystal was relaxed again in BEEF-vdW, and its volume grew by 1.0%."], "by_quantity": ["formation energy: BEEF-vdW, with its ensemble's spread"], "in_general": "The crystal, its elements and competing phases are relaxed in BEEF-vdW, a trained functional with an ensemble of variants (Wellendorff et al., 2012). Of our 124 nonmagnetic compounds, 65% had a measured enthalpy within one spread. BEEF-vdW's formation enthalpies were 0.18 eV per atom too shallow for insulators, 0.12 for carbides, nitrides and borides, and about right for intermetallics. The spread misses errors that all variants share, as in NiO. VASP gives the energies, their parts, forces and stresses, and ASE makes the ensemble's members from the parts. Our own scripts step the structures to their minima, take differences between phases, and work out the members' spread and shares."}, "notes": ["Energies in BEEF-vdW, by VASP. Each spread is one standard deviation over its ensemble of functionals, with the structures and densities held.", "It wasn't set against any competing phase."], "structure": {"cell": {"a": 6.868, "b": 3.772, "c": 5.226}, "sites": [["Hf", "4c", 0.1755, 0.25, 0.1257], ["Si", "4c", 0.043, 0.25, 0.6392]], "relaxed_in": "r²SCAN", "starting_structure": "a measured one from the Crystallography Open Database"}, "values": {"formation_energy_in_BEEF-vdW_in_eV_per_atom": -0.792, "spread_of_the_formation_energy_over_BEEF-vdW's_ensemble_in_eV_per_atom": 0.19}, "notes_on_the_results": {"notes": ["The crystal was relaxed again in BEEF-vdW, and its volume grew by 1.0%.", "Formation energy: −0.792 eV per atom, with a spread of 0.190, from hcp Hf (space group P6_3/mmc) and Si (space group Fd-3m)."], "on_the_method": {"uncertainty_of_the_calculation": {"formation energy": "0.19 eV per atom"}}}, "run_times": {"this_calculation": ["VASP, BEEF-vdW single point, 2 runs (8 atoms): 15 s (36 k-points, light settings) and 73 s (360 k-points) on 16 vCPUs (AMD EPYC).", "The learned potential PET-OMat, finite-difference Hessian to precondition DFT's relaxation, 3 runs (8 atoms): 8 to 9 s each on 4 vCPUs (Intel Xeon), summing to 25 s.", "VASP, BEEF-vdW relaxation, 3 runs (8 atoms): from 85 s (72 k-points, 4 steps) to 2.3 min (144 k-points, 4 steps) on 16 vCPUs (AMD EPYC), summing to 6.0 min.", "VASP, BEEF-vdW single point with its error ensemble, 3 runs: from 25 s (2 atoms, 8×8×8 k-mesh) to 77 s (2 atoms, 3,179 k-points) on 16 vCPUs (AMD EPYC), summing to 2.6 min.", "Together these used 2.7 vCPU-hours."]}}